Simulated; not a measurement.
{"formula": "C14H12N2O6Zn", "space_group": "C2/c", "property": "band gap under pressure", "method": {"name": "r²SCAN+rVV10, from cells of slightly less and more volume with the shape and atoms relaxed, at 0 K", "program": "dft", "known_error": "In our tests of r²SCAN on nine mostly stiff crystals without moments, the gap's dE/d ln V was on average 1.0 eV from the measured one and its dE/dP 7 meV per GPa, though a soft crystal's error per GPa can be many times that."}, "notes": ["Its molecules, chains or layers are only weakly bound to one another, so the modulus, and any slope per GPa, is rough.", "The remaining notes are on the crystal's structure and ground state.", "The gap in r²SCAN+rVV10 is typically 20 to 30% too narrow, by our tests."], "caution": "Some of these results are doubtful; see the notes after them.", "values": {"gap_slope_with_pressure_meV_per_GPa": -16.7, "gap_slope_with_log_volume_eV": 0.47, "least_direct_gap_slope_with_log_volume_eV": 0.5, "hydrostatic_bulk_modulus_GPa": 28.4}, "structure": {"cell": {"a": 21.91, "b": 4.849, "c": 12.077, "beta": 91.23}, "sites": [["N", "8f", 0.2503, 0.1966, 0.4526], ["H", "8f", 0.0374, 0.2604, 0.4328], ["H", "8f", 0.0511, 0.1012, 0.3182], ["H", "8f", 0.0839, 0.1591, 0.944], ["H", "8f", 0.1606, 0.0803, 0.2722], ["H", "8f", 0.161, 0.5091, 0.8993], ["H", "8f", 0.2366, 0.4393, 0.2291], ["Zn", "4e", 0, 0.5481, 0.25], ["C", "8f", 0.0722, 0.1223, 0.6373], ["C", "8f", 0.118, 0.0917, 0.11], ["C", "8f", 0.1185, 0.2142, 0.0051], ["C", "8f", 0.1607, 0.1741, 0.1908], ["C", "8f", 0.1612, 0.4134, 0.9802], ["C", "8f", 0.2034, 0.3742, 0.1667], ["C", "8f", 0.2041, 0.4949, 0.0616], ["O", "8f", 0.0372, 0.2751, 0.3506], ["O", "8f", 0.0384, 0.2353, 0.5665], ["O", "8f", 0.0682, 0.186, 0.7407]], "relaxed_in": "r²SCAN+rVV10", "starting_structure": "a measured one from the Crystallography Open Database"}, "ground_state": {"method": "r²SCAN+rVV10", "program": "dft", "energy_above_hull_meV_per_atom": 207, "band_gap_eV": 2.0, "magnetic_order": "none"}, "notes_on_the_results": {"notes": ["With 2% less and more volume (steps of 0.02 in ln V), and the shape and atoms relaxed, the pressure changes by +0.61 and −0.52 GPa, which is a bulk modulus of 28.4 GPa. Each 1% of volume changes a by 0.57%, b by 0.05% and c by 0.38%, and the angles too.", "The r²SCAN+rVV10 gap changes by −10 meV when squeezed and by +9 meV when stretched, so dE/d ln V is 0.47 eV and dE/dP is −16.7 meV per GPa.", "The least direct gap changes by −11 meV when squeezed and by +10 meV when stretched, so its dE/d ln V is 0.50 eV and its dE/dP is −17.7 meV per GPa.", "A slope of under 1 eV in the volume is within the method's error, so even its sign is unsure."]}, "run_times": {"this_property": ["r²SCAN+rVV10 relaxation in a fixed cell, 9 runs (70 atoms, 81 k-points): from 25 s (1 step) to 85 s (8 steps) on 16 vCPUs (AMD EPYC), summing to 8.2 min.", "r²SCAN+rVV10 single point with band energies, 3 runs (70 atoms, 25 k-points, bands at 27 k-points): 10 to 15 s each on 16 vCPUs (AMD EPYC), summing to 39 s.", "Together these used 2.4 vCPU-hours."]}}